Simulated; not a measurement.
{"formula": "CsMn3O6", "space_group": "C2", "property": "refractive index and optical absorption", "method": {"name": "r²SCAN+U by independent particles, moved to HSE06's gap, without excitons, local fields, phonons or spin–orbit coupling", "program": "dft", "known_error": "We have no test on magnets, and in our tests on 54 other crystals with direct gaps over 1.2 eV, it missed the refractive index measured below the gap by 3% on average."}, "notes": ["In a magnet one shift for all transitions is crude, and those within an ion's own shell, which colour many such crystals, are missing.", "The onsets share the error of HSE06's gap. In our tests on 44 magnetic insulators of 3d metals, HSE06 missed the measured gap, mostly an edge of absorption, by 0.7 eV on average, and was usually too wide.", "The remaining notes are on the crystal's structure and ground state.", "In our tests on oxides, the gap in r²SCAN with a U missed measured ones by 0.5 eV on average, and was about as often too wide as too narrow.", "r²SCAN+U can choose the wrong magnetic order, or give one to a crystal that really has none."], "caution": "Some of these results are doubtful; see the notes after them.", "structure": {"cell": {"a": 5.131, "b": 8.567, "c": 7.266, "beta": 102.57}, "sites": [["Cs", "2a", 0, 0, 0], ["Mn", "2b", 0, 0.1693, 0.5], ["Mn", "2b", 0, 0.5039, 0.5], ["Mn", "2b", 0, 0.8331, 0.5], ["O", "4c", 0.1765, 0.6686, 0.6478], ["O", "4c", 0.2141, 0.3374, 0.6342], ["O", "4c", 0.2135, 1, 0.6337]], "relaxed_in": "r²SCAN+U (U = 1.7 eV on Mn)", "starting_structure": "a guess, made by putting other elements into another crystal's structure, and relaxing or resizing it with learned potentials"}, "values": {"refractive_index_at_long_wavelengths": 2.03, "electronic_permittivity": 4.14, "refractive_index_at_589_nm": 2.12, "refractive_index_at_589_nm_by_polarisation": {"at 6° from c": 1.88, "nearly perpendicular to the bc plane": 2.18, "along b": 2.28}, "birefringence_at_long_wavelengths": 0.335, "birefringence_at_589_nm": 0.399, "abbe_number": null, "onset_of_direct_absorption_at_1_per_μm_eV": 2.69, "onset_above_band_gap_eV": 0.14, "onset_of_direct_absorption_at_10_per_μm_eV": 4.36, "direct_absorption_at_589_nm_per_μm": 0, "efficiency_of_an_ideal_solar_cell_0.5_μm_thick_by_direct_absorption_percent": 4.2}, "ground_state": {"method": "r²SCAN+U", "program": "dft", "energy_above_hull_meV_per_atom": 0, "magnetic_order": "antiferromagnetic"}, "notes_on_the_results": {"notes": ["Every transition is moved up by 1.29 eV, which makes the least direct gap 2.68 eV, as in HSE06. The band gap in HSE06 is 2.55 eV, and without phonons nothing is absorbed between the two.", "The transition across r²SCAN+U's least direct gap is weak: its Kane energy 2|p|²/m is 0.01 eV, as a mean over polarisations. The first transition at that point whose mean Kane energy is 1 eV or more lies 2.61 eV higher.", "Some polarisation reaches 1 per μm at 2.68 eV, but from 3.23 to 3.49 eV none does, and only at 4.32 eV do they all. The first polarisation lies at 5° from a and the last perpendicular to the ab plane, 86° apart. In between, the strongest absorption falls back to 0.00 per μm, at 3.44 eV.", "Up to 10 eV, the mean ε₂, smoothed by 0.1 eV, has 5 peaks, of which the lowest in energy and the most prominent are 0.16 at 2.8 eV, 6.1 at 4.9 eV, 5.8 at 5.3 eV and 4.4 at 6.7 eV.", "The mean index rises by 0.0811 from 656 to 486 nm, for an Abbe number of 13.8, which doesn't count, since the crystal absorbs at or near those wavelengths.", "The mean indices, the absorption, its onsets and the efficiency are from n and k averaged over the three principal polarisations, whose permittivities are the eigenvalues of the complex tensor. The electronic permittivity is the mean of those eigenvalues in the static limit, and so needn't be the mean index squared.", "Sunlight (AM1.5G) offers 5.6 mA/cm² above the band gap of 2.55 eV, of which a film 500 nm thick on a mirror, with no reflection at its front, absorbs 2.0 by direct transitions. With only the radiative loss of a perfect absorber with that gap, a film's efficiency would be 4.2%.", "A weaker band lies below the main absorption, and the onset at 1 per μm may be either's."]}, "run_times": {"this_property": ["HSE06 single point with band energies (20 atoms, 36 k-points, bands at 7 k-points, spin-polarised): 2.1 min on 16 vCPUs (Intel Xeon).", "r²SCAN+U single point with independent-particle optics (20 atoms, 120 k-points, 30-point k-mesh for the optics, 185 bands, k·p interpolation between the k-points, spin-polarised): 1.7 min on 16 vCPUs (Intel Xeon).", "r²SCAN+U single point with independent-particle optics (20 atoms, 120 k-points, 1 k-point for the optics, 57 empty bands, spin-polarised): 53 s on 16 vCPUs (Intel Xeon).", "Together these used 75 vCPU-minutes."]}}